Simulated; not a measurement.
{"formula": "RbSr2Nb3O10", "space_group": "P4/mmm", "property": "elastic stiffness", "method": {"name": "r²SCAN, from the stresses under strains of about 1% with the atoms relaxed, at 0 K", "program": "dft", "known_error": "In our tests of r²SCAN on semiconductors and insulators without moments, the bulk modulus was typically 6% from the measured one (167 crystals), and the shear modulus 4%, mostly too high (57)."}, "notes": ["The constants are the independent ones, in Voigt's notation, with x along a and y in the plane of a and b.", "The first three moduli are a polycrystal's, as Hill's means of Reuss's and Voigt's bounds, and they give the sound speeds and the Debye temperature. The hydrostatic bulk modulus is a single crystal's, in the limit of zero pressure. The minimum conductivity is Cahill's estimate of what vibrations alone would carry in the same solid fully disordered, at high temperature, and isn't the crystal's.", "An elastically stable crystal can still have unstable vibrations.", "The remaining notes are on the crystal's structure and ground state.", "The gap in r²SCAN is typically 20 to 30% too narrow, by our tests."], "caution": "Some of these results are doubtful; see the notes after them.", "structure": {"cell": {"a": 3.933, "c": 15.24}, "sites": [["Rb", "1a", 0, 0, 0], ["Sr", "2g", 0, 0, 0.3543], ["Nb", "1d", 0.5, 0.5, 0.5], ["Nb", "2h", 0.5, 0.5, 0.2135], ["O", "2e", 0, 0.5, 0.5], ["O", "2h", 0.5, 0.5, 0.098], ["O", "2h", 0.5, 0.5, 0.372], ["O", "4i", 0, 0.5, 0.2407]], "relaxed_in": "r²SCAN", "starting_structure": "a measured one from the Crystallography Open Database"}, "values": {"bulk_modulus_GPa": 100.0, "shear_modulus_GPa": 32.8, "young_modulus_GPa": 88.7, "poisson_ratio": 0.35, "elastically_stable": true, "elastic_constants_GPa": {"C11": 284, "C12": 41.5, "C13": 51.9, "C33": 114, "C44": 5.8, "C66": 72.5}, "density_g_per_cm3": 4.93, "hydrostatic_bulk_modulus_GPa": 91.7, "bulk_modulus_bounds_GPa": [91.7, 108], "shear_modulus_bounds_GPa": [13.0, 52.7], "universal_anisotropy_index": 16, "bulk_over_shear_modulus": 3.05, "young_moduli_along_x_y_z_GPa": [260, 260, 97.6], "linear_compressibilities_along_x_y_z_per_TPa": [1.96, 1.96, 6.99], "longitudinal_sound_speed_km_per_s": 5.4, "transverse_sound_speed_km_per_s": 2.58, "mean_sound_speed_km_per_s": 2.9, "debye_temperature_K": 352, "minimum_lattice_thermal_conductivity_W_per_m_K": 0.98}, "ground_state": {"method": "r²SCAN", "program": "dft", "energy_above_hull_meV_per_atom": 0, "magnetic_order": "none"}, "notes_on_the_results": {"notes": ["The crystal is so anisotropic that its polycrystal's shear modulus, and what follows from that, is only a rough guide."]}, "run_times": {"this_property": ["r²SCAN relaxation in a fixed cell for the elastic constants, 4 runs (16 atoms, 72 k-points, 6 steps): 14 to 19 s each on 16 vCPUs (AMD EPYC), summing to 67 s.", "r²SCAN relaxation in a fixed cell for the elastic constants (16 atoms, 72 k-points, 5 steps): 22 s on 4 vCPUs (AMD EPYC).", "Together these used 19 vCPU-minutes."]}}